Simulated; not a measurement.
{"formula": "Fe3Al", "space_group": "R-3m", "property": "Bader charges", "method": {"name": "r²SCAN, with Bader's analysis of the density", "program": "our DFT code", "known_error": "In our tests on over 100 crystals, our DFT code's and VASP's mean charges of an element differed by 0.01 e in the median, and by about 0.3 e at most, in perchlorates, where our DFT code's match a calculation with all the electrons."}, "notes": ["A Bader charge is not an oxidation state: in a salt it's usually smaller, and in an alloy it also counts how the atoms share the space.", "Our own script averages the atoms' charges, and gives any maximum of the density on a bond between two like atoms of a non-metal or metalloid to those atoms.", "Electrons between the atoms, as in an electride, count as an atom's unless the density has a maximum there.", "The remaining notes are on the crystal's structure and ground state.", "r²SCAN puts the magnetic metals Cr, Fe and Co too low in energy beside many of their compounds, so one that has been made can seem unstable, most of all where that element is among its competing phases.", "r²SCAN can give a metal moments that are too large, or that the real one lacks, and can choose the wrong order."], "caution": "The crystal's structure or ground state is in some doubt; see the notes after the results.", "structure": {"cell": {"a": 8.214, "c": 2.521}, "sites": [["Fe", "9d", 0.5, 0, 0.5], ["Al", "3b", 0, 0, 0.5]], "relaxed_in": "r²SCAN", "starting_structure": "a calculated one from the Alexandria database"}, "values": {"mean_charges_e": {"Fe": -0.3, "Al": 0.91}, "mean_basin_volumes_Å3": {"Fe": 13.2, "Al": 9.5}}, "ground_state": {"method": "r²SCAN", "program": "our DFT code", "energy_above_hull_meV_per_atom": 56, "magnetic_order": "ferromagnetic"}, "notes_on_the_results": {"notes": ["The remaining notes are on the crystal's structure and ground state.", "The crystal lies 56 meV per atom above another structure of this formula, one from our own calculations in space group R-3m too but with its atoms arranged differently.", "Another structure of this formula, one from the Materials Project in space group Fm-3m, lies 10 meV per atom below the crystal."]}, "run_times": {"this_property": ["Our DFT code, r²SCAN single point with Bader charges (4 atoms, 4,394 k-points, spin-polarised): 42 s on 4 vCPUs (AMD EPYC)."]}}